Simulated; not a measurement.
{"formula": "CrP2S7", "space_group": "C2", "property": "band gap", "method": {"name": "HSE06, without phonons or spin–orbit coupling", "program": "dft", "known_error": "In our tests HSE06 and r²SCAN disagreed on which magnets are half-metals, as on Co₂MnSi and Co₂FeSi, and we have no test of one spin's gap against measurement."}, "notes": ["HSE06 exaggerates a metal's splitting of the spins, and can make a half-metal of one that really has no such gap, or no moments.", "The calculation keeps the crystal's symmetry, so it could miss a gap that needs orbitals or charges to order, or atoms to pair.", "The remaining notes are on the crystal's structure and ground state.", "Without a U, r²SCAN+rVV10 can turn an insulating sulfide or selenide with moments into a metal, as r²SCAN did GaV₄S₈ in our tests, though most such metals had no gap in HSE06 either.", "r²SCAN+rVV10 can give a metal moments that are too large, or that the real one lacks, and can choose the wrong order."], "values": {"band_gap_eV": 0.0, "gap_of_one_spin_eV": 3.2}, "structure": {"cell": {"a": 8.523, "b": 9.275, "c": 6.214, "beta": 97.82}, "sites": [["Cr", "2a", 0, 0, 0], ["P", "4c", 0.1953, 0.6408, 0.0801], ["S", "2a", 0, 0.5004, 0], ["S", "4c", 0.1419, 0.8216, 0.2335], ["S", "4c", 0.1575, 0.0146, 0.7165], ["S", "4c", 0.1867, 0.1679, 0.1796]], "relaxed_in": "r²SCAN+rVV10", "starting_structure": "a calculated one from the Materials Project"}, "ground_state": {"method": "r²SCAN+rVV10", "program": "dft", "energy_above_hull_meV_per_atom": 80, "band_gap_eV": 0.0, "magnetic_order": "ferromagnetic"}, "notes_on_the_results": {"notes": ["It is a half-metal in HSE06: the minority spin has a gap of 3.20 eV, with the Fermi level about 0.5 eV above the gap's lower edge.", "In r²SCAN+rVV10 it is a half-metal too."]}, "run_times": {"this_property": ["HSE06 single point with band energies, 2 runs (10 atoms, 75 k-points, bands at 15 k-points, spin-polarised): 10 to 11 min each on 16 vCPUs (AMD EPYC).", "PBEsol+U single point, 6 runs (10 atoms, 12 k-points, spin-polarised): 8 to 11 s each on 4 vCPUs (AMD EPYC), summing to 58 s.", "PBEsol+U search for the lowest filling of the orbitals (10 atoms, 12 k-points, spin-polarised, light settings): 6 s on 4 vCPUs (AMD EPYC).", "Together these used 5.8 vCPU-hours."]}}